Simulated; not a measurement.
{"material": "amorphous Al₂O₃", "defect": "Hf in place of Al", "method": "These results are calculated by density functional theory, in the hybrid HSE06 unless a key names another functional. The film is modelled by 6 periodic cells, with no surface, which were chosen from 8 for a low energy and a wide gap. First the learned potential PET-MAD-S 1.6 quenched them from the melt at about 60 K/ps, with springs to keep hot anions from pairing. r²SCAN then aged each by keeping whichever of over 100 local disturbances lowered it, and r²SCAN+rVV10 relaxed it to zero stress. Plain r²SCAN then relaxed its atoms once more. Each site is a random Al atom of a cell. The film only relaxes about the defect, and isn't melted or annealed with it, so an impurity that was there during growth may be bonded otherwise. Our plane-wave PAW DFT code relaxed each charge at fixed volume and spin, first in r²SCAN (500 eV) from distorted starts and from the neighbouring charges' structures, and then in HSE06 (450 eV) from the best of those, at the k-point (¼, ¼, ¼), with Γ too for the band edges. Spin–orbit coupling and zero-point motion are left out. Charged cells have Kumagai and Oba's correction, and vertical levels that of Gake et al., both in our own code, with the film's dielectric constants from perturbation theory in r²SCAN, at Γ in one to three of its cells.", "known_error": "In our tests, mostly on vacancies, H and main-group guests in oxides and nitrides, a site's thermodynamic level in HSE06 moved by 0.05 eV in VASP at the same structures (root mean square), by 0.2 in a cell four times as large, and by 0.2 with 60% more starts, which moved a mean of six sites by 0.1. Most hardly moved, and a few by 1 eV or more. Those starts moved HSE06's vertical levels by 0.4 eV, and formation energies in both HSE06 and r²SCAN by 0.2, apart from two sites in Si₃N₄. Where we compared them, HSE06's gaps of such cells lay from about 1.5 eV under measured ones (SiO₂ and AlN) to about 1 over (Nb₂O₅), so whether a level near an edge is in a real film's gap isn't settled.", "check_against_measurements": "In HSE06, eleven vertical levels in amorphous oxides were 0.9 eV from measured absorption, photoemission and detrapping energies (root mean square), which misses our bar of 0.6, though an absorption also has the attraction that these leave out. The error in a change was 1.2 eV, against 2.1 for predicting none. HSE06's thermodynamic levels in two silicate glasses failed against redox potentials in melts: under 80% of pairs were in order, and changes were worse than predicting none. A melt compensates each charge and these cells don't, and the errors follow the defect's charge, by about 1 eV for each unit.", "definitions": "A level is the Fermi level at which two relaxed charges are equal in energy, whatever barrier lies between them. A vertical level keeps the atoms of its first charge, and has no attraction between electron and hole. Each method's edges are its own highest filled and lowest empty levels of the same cell with nothing added. They can be tail states, and they and the film's own traps can lie on the miscoordinated atoms that a fast quench leaves. U is the level at which a charge gains an electron less that at which it loses one. It is given only at sites where every carrier is on or beside the defect, and the spin on the Hf changes in both steps with no bond between anions made or broken, so its mean needn't be the difference of the mean levels. A carrier counts as spread if under about half of it lies in a sphere of 15 atoms' volume. So small a cell can't hold a shallow, hydrogen-like state. A state with no unpaired electron is spin-restricted. Each method has its own state of each charge, which is the lowest that it found, except that one with a spread carrier has to be 0.7 eV lower to count, and one with a carrier trapped elsewhere 0.5 eV. Charges that weren't tried can be lower, as the film itself can trap further carriers. A bond is any contact within 0.45 Å of the covalent radii's sum that no third atom bridges at over 80°. Formation energies have the Fermi level at the method's own valence edge, and exchange atoms with hcp Hf and fcc Al. They leave out what the glass itself gained, where undoing the defect shows a gain. If the Hf held all the change, its formal valence would be the charge plus 3. An atom's spin or share is that in its Voronoi cell.", "charges_tried": ["+1", "0", "−1"], "site": "1 of 6", "place_angstrom": [3.84, 7.44, 8.91], "bonds_of_the_Al_that_was_there_in_r2scan": "O at 1.77, O at 1.78, O at 1.79, O at 1.79 Å", "the_host_cells_atoms_by_number_of_bonds_in_r2scan": {"Al": {"4": 16, "5": 25, "6": 3}, "O": {"3": 57, "4": 9}}, "structure_before_relaxing_made_from_the_r2scan_host": {"lattice_angstrom": [[10.449, 0.259, -0.019], [0.262, 10.756, 0.165], [-0.018, 0.166, 10.526]], "positions_angstrom": {"Al1": [6.58, 10.98, 6.12], "Al2": [1.52, 3.31, 2.31], "Al3": [10.37, 10.93, 10.51], "Al4": [8.77, 9.14, 6.63], "Al5": [0.96, 8.06, 4.69], "Al6": [7.98, 6.15, 5.68], "Al7": [7.41, 5.79, 0.95], "Al8": [1.61, 1.05, 4.25], "Al9": [8.69, 9.91, 3.99], "Al10": [6.87, 8.11, 9.58], "Al11": [3.22, 6.97, 6.41], "Al12": [0.59, 3.12, 9.96], "Al13": [7.49, 10.69, 8.89], "Al14": [1.97, 8.17, 0.34], "Al15": [7.81, 3.78, 6.49], "Al16": [9.69, 1.61, 2.25], "Al17": [6.01, 8.2, 6.85], "Al18": [8.77, 5.45, 8.91], "Al19": [4.64, 2.1, 4.0], "Al20": [2.36, 0.94, 8.54], "Al21": [9.95, 7.95, 9.27], "Al22": [9.3, 7.01, 3.03], "Al23": [0.28, 5.63, 0.72], "Al24": [6.92, 1.86, 1.5], "Al25": [3.53, 3.02, 10.41], "Al26": [8.29, 2.46, 8.82], "Al27": [2.07, 0.73, 1.0], "Al28": [0.48, 2.52, 6.94], "Al29": [1.43, 8.69, 7.69], "Al30": [2.34, 6.33, 3.1], "Al31": [4.79, 7.46, 1.51], "Al32": [3.37, 9.71, 3.6], "Al33": [5.03, 2.28, 7.23], "Al34": [3.55, 10.23, 6.75], "Al35": [7.92, 4.07, 3.42], "Al36": [2.69, 4.0, 5.0], "Al37": [4.94, 5.2, 5.42], "Al38": [5.03, 4.35, 2.28], "Al39": [3.0, 4.25, 7.91], "Al40": [9.11, 1.53, 5.36], "Al41": [6.05, 3.78, 9.64], "Al42": [5.94, 10.16, 3.1], "Al43": [8.3, 9.64, 1.15], "O44": [1.94, 4.58, 3.37], "O45": [7.37, 9.26, 7.85], "O46": [2.87, 2.28, 4.47], "O47": [5.61, 1.81, 5.51], "O48": [8.24, 3.07, 4.85], "O49": [7.26, 5.09, 9.97], "O50": [0.45, 1.38, 5.6], "O51": [5.01, 6.96, 5.99], "O52": [10.07, 8.86, 7.75], "O53": [2.48, 8.13, 3.67], "O54": [6.75, 4.95, 2.36], "O55": [8.8, 0.74, 9.12], "O56": [8.7, 5.3, 7.07], "O57": [3.09, 5.77, 5.11], "O58": [8.58, 5.74, 4.06], "O59": [0.42, 1.44, 0.49], "O60": [3.13, 1.2, 10.1], "O61": [4.38, 0.35, 3.52], "O62": [6.9, 3.4, 7.97], "O63": [2.2, 10.81, 2.81], "O64": [1.96, 10.34, 7.85], "O65": [0.55, 2.14, 3.14], "O66": [9.4, 3.76, 9.33], "O67": [7.03, 10.84, 1.94], "O68": [7.63, 7.79, 6.01], "O69": [8.44, 10.92, 6.26], "O70": [6.68, 4.94, 5.61], "O71": [0.93, 1.95, 8.52], "O72": [2.21, 3.86, 9.5], "O73": [0.57, 3.97, 1.0], "O74": [9.1, 6.2, 1.45], "O75": [1.55, 7.63, 6.25], "O76": [3.39, 8.48, 7.52], "O77": [3.28, 6.01, 8.01], "O78": [5.64, 2.51, 2.51], "O79": [9.16, 0.23, 1.28], "O80": [1.66, 3.81, 6.61], "O81": [7.11, 9.7, 10.31], "O82": [8.29, 7.22, 9.16], "O83": [4.59, 4.06, 4.02], "O84": [6.38, 7.2, 0.72], "O85": [4.09, 6.06, 2.31], "O86": [1.51, 6.75, 1.33], "O87": [4.86, 3.98, 0.5], "O88": [5.26, 9.76, 6.36], "O89": [4.51, 3.19, 8.81], "O90": [9.11, 2.58, 7.05], "O91": [0.46, 6.75, 3.66], "O92": [5.56, 7.6, 8.55], "O93": [9.7, 9.16, 10.57], "O94": [8.35, 2.8, 2.16], "O95": [4.81, 8.87, 2.59], "O96": [3.57, 1.15, 7.28], "O97": [8.56, 8.64, 2.68], "O98": [4.19, 3.9, 6.51], "O99": [6.98, 2.36, 10.28], "O100": [3.71, 7.99, 10.61], "O101": [1.62, 10.07, 10.91], "O102": [6.21, 0.95, 7.76], "O103": [2.65, 10.26, 5.2], "O104": [9.19, 0.72, 3.74], "O105": [2.79, 2.45, 1.48], "O106": [7.01, 10.05, 4.48], "O107": [9.82, 9.03, 5.05], "O108": [10.35, 6.18, 9.54], "O109": [1.44, 7.9, 9.27], "Hf110": [3.84, 7.44, 8.91]}}, "gap_in_hse06_ev": 5.67, "gap_in_r2scan_ev": 4.57, "levels": [{"charges": "+1/0", "above_valence_edge_in_hse06_ev": 4.74, "below_conduction_edge_in_hse06_ev": 0.93, "above_valence_edge_in_r2scan_ev": 3.83}, {"charges": "0/−1", "above_valence_edge_in_hse06_ev": 5.41, "below_conduction_edge_in_hse06_ev": 0.27, "above_valence_edge_in_r2scan_ev": 4.58}], "vertical_levels": [{"from_charge": "+1", "to_charge": "0", "above_valence_edge_in_hse06_ev": 5.78, "below_conduction_edge_in_hse06_ev": -0.11, "notes_on_hse06": ["Here it lies within the conduction band."]}, {"from_charge": "0", "to_charge": "+1", "above_valence_edge_in_hse06_ev": 3.57, "below_conduction_edge_in_hse06_ev": 2.1}, {"from_charge": "−1", "to_charge": "0", "above_valence_edge_in_hse06_ev": 2.93, "below_conduction_edge_in_hse06_ev": 2.74}], "u_by_charge_in_hse06_ev": {"0": 0.67}, "states_in_hse06": [{"charge": "+1", "unpaired_electrons": 0, "lowest_of_the_charges_tried_at_fermi_levels": "below 4.74 eV", "formation_energy_in_r2scan_ev": -2.49, "correction_included_in_hse06_ev": 0.55, "bonds_of_the_added_Hf": "O at 1.96, O at 1.97, O at 1.99, O at 2.03, O at 2.16 Å", "unpaired_electrons_tried_in_either_method": [0], "starts": {"HSE06": 1, "r²SCAN": 7}, "largest_force_ev_per_angstrom": 0.027, "relaxed_positions_of_atoms_that_moved_over_0.15_angstrom": {"Al14": [1.82, 8.27, 0.48], "Al31": [4.78, 7.48, 1.67], "O77": [3.18, 5.89, 7.88], "O95": [4.88, 8.83, 2.78], "O100": [3.61, 8.17, 10.94], "O109": [1.61, 7.93, 9.3], "Hf110": [3.68, 7.35, 9.08]}}, {"charge": "0", "unpaired_electrons": 1, "carriers": "on or beside the defect", "lowest_of_the_charges_tried_at_fermi_levels": "above 4.74 eV and below 5.41 eV", "formation_energy_in_r2scan_ev": 1.34, "bonds_of_the_added_Hf": "O at 1.99, O at 2.03, O at 2.04, O at 2.13, O at 2.25 Å", "atoms_with_most_spin": [{"atom": "Hf110", "spin": 0.56}], "unpaired_electrons_tried_in_either_method": [1], "starts": {"HSE06": 1, "r²SCAN": 8}, "largest_force_ev_per_angstrom": 0.022, "relaxed_positions_of_atoms_that_moved_over_0.15_angstrom": {"Al14": [1.86, 8.25, 0.47], "Al31": [4.8, 7.47, 1.66], "O76": [3.39, 8.42, 7.38], "O77": [3.05, 5.93, 7.79], "O95": [4.89, 8.82, 2.79], "O100": [3.63, 8.19, 10.97], "O109": [1.59, 7.89, 9.32], "Hf110": [3.74, 7.28, 9.14]}}, {"charge": "−1", "unpaired_electrons": 0, "carriers": "on or beside the defect", "lowest_of_the_charges_tried_at_fermi_levels": "above 5.41 eV", "formation_energy_in_r2scan_ev": 5.92, "correction_included_in_hse06_ev": -0.15, "bonds_of_the_added_Hf": "O at 1.97, O at 2.00, O at 2.06, O at 2.17, O at 2.53, Al at 3.02 Å", "other_minima": [{"uncorrected_energy_over_this_in_hse06_ev": 0.39, "unpaired_electrons": 2, "carriers": "some trapped elsewhere in the film"}], "unpaired_electrons_tried_in_either_method": [0, 2], "starts": {"HSE06": 2, "r²SCAN": 14}, "largest_force_ev_per_angstrom": 0.043, "relaxed_positions_of_atoms_that_moved_over_0.15_angstrom": {"Al4": [8.81, 9.23, 6.79], "Al10": [7.01, 8.31, 9.49], "Al13": [7.45, 10.96, 9.17], "Al41": [5.63, 4.56, 9.37], "O45": [7.56, 9.46, 8.08], "O67": [7.11, 10.84, 2.09], "O68": [7.62, 7.84, 6.18], "O77": [2.95, 5.92, 7.76], "O81": [7.12, 9.77, 10.47], "O92": [5.66, 7.84, 8.5], "O95": [4.88, 8.84, 2.75], "O99": [7.03, 1.92, 10.19], "O100": [3.7, 8.05, 10.86], "O109": [1.56, 7.83, 9.33], "Hf110": [3.95, 7.06, 9.07]}}]}